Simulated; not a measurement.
{"formula": "CsInHfF6", "space_group": "P312", "property": "Bader charges", "method": {"name": "r²SCAN, with Bader's analysis of the density", "program": "our DFT code", "known_error": "In our tests on over 100 crystals, our DFT code's and VASP's mean charges of an element differed by 0.01 e in the median, and by about 0.3 e at most, in perchlorates, where our DFT code's match a calculation with all the electrons."}, "notes": ["A Bader charge is not an oxidation state: in a salt it's usually smaller, and in an alloy it also counts how the atoms share the space.", "Our own script averages the atoms' charges, and gives any maximum of the density on a bond between two like atoms of a non-metal or metalloid to those atoms.", "The values leave out spin–orbit coupling.", "The remaining notes are on the crystal's structure and ground state.", "The gap of a halide in r²SCAN is typically 25 to 35% too narrow, by our tests."], "structure": {"cell": {"a": 6.578, "c": 5.638}, "sites": [["Cs", "1a", 0, 0, 0], ["In", "1d", "1/3", "2/3", 0.5], ["Hf", "1f", "2/3", "1/3", 0.5], ["F", "6l", 0.4164, 0.0775, 0.6992]], "relaxed_in": "r²SCAN", "starting_structure": "a calculated one from the Alexandria database"}, "values": {"mean_charges_e": {"Cs": 0.95, "In": 0.95, "Hf": 2.89, "F": -0.8}, "mean_basin_volumes_Å3": {"Cs": 39.1, "In": 31.5, "Hf": 9.8, "F": 18.4}}, "ground_state": {"method": "r²SCAN", "program": "our DFT code", "energy_above_hull_meV_per_atom": 82, "magnetic_order": "none"}, "notes_on_the_results": {"notes": ["The basins leave out 10% of the cell, where the density is under 0.001 electrons per bohr³."]}, "run_times": {"this_property": ["Our DFT code, r²SCAN single point with Bader charges (9 atoms, 252 k-points): 26 s on 4 vCPUs (Intel Xeon)."]}}